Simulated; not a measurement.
{"formula": "ThFe5", "space_group": "P6/mmm", "property": "electric field gradients and quadrupole couplings", "method": {"name": "r²SCAN", "program": "dft", "known_error": "In our tests on 74 crystals, none a known magnet or with a U, 83 quadrupole couplings lay typically 10% from the measured ones, but small ones can be far off, and in four salts with nearly degenerate d orbitals Fe's Mössbauer splittings were mostly 1.6 to 3 times too large."}, "notes": ["The gradients are for atoms at rest. Vzz is the tensor's principal value of largest size. A coupling is the size of eQVzz/h, for the isotope's tabulated quadrupole moment Q (Stone, IAEA, INDC(NDS)-0833, 2021). A site's number counts its element's sites in the structure's order.", "Spin–orbit coupling is left out, which can move the gradients at and beside Th. In our tests it moved some heavy elements' by next to nothing, and Bi's in Bi₂Se₃ by over half.", "We haven't compared a gradient at Th with measurement, so the known error doesn't cover it.", "The gradients are those of the magnetic state, whose order, uneven filling of the orbitals or slight distortion can give a site a gradient or an asymmetry that the structure's symmetry forbids. Where it makes a site's atoms differ, the largest is given. An NQR line leaves out the hyperfine field of that order, which would split it.", "The remaining notes are on the crystal's structure and ground state.", "r²SCAN puts the magnetic metals Cr, Fe and Co too low in energy beside many of their compounds, so one that has been made can seem unstable, most of all where that element is among its competing phases.", "r²SCAN can give a metal moments that are too large, or that the real one lacks, and can choose the wrong order."], "caution": "Some of these results are doubtful; see the notes after them.", "values": {"sites": {"Th": {"Vzz_1e21_V_per_m2": -5.09, "asymmetry": 0.0, "Vzz_axis": "along c", "isotope": "229Th", "quadrupole_coupling_size_MHz": 383, "highest_NQR_line_MHz": 115}, "Fe1": {"Vzz_1e21_V_per_m2": -9.69, "asymmetry": 0.0}, "Fe2": {"Vzz_1e21_V_per_m2": 6.04, "asymmetry": 0.92}}}, "structure": {"cell": {"a": 5.097, "c": 4.07}, "sites": [["Th", "1a", 0, 0, 0], ["Fe", "2c", "1/3", "2/3", 0], ["Fe", "3g", 0.5, 0, 0.5]], "relaxed_in": "r²SCAN", "starting_structure": "a measured one from the Crystallography Open Database"}, "ground_state": {"method": "r²SCAN", "program": "dft", "energy_above_hull_meV_per_atom": 17, "magnetic_order": "ferromagnetic"}, "notes_on_the_results": {"notes": ["At Fe1 and Fe2, a coarser mesh of k-points may change the gradient by up to a quarter, or by 0.04 × 10²¹ V/m² where it is small.", "Where the asymmetry is near 1, Vzz's sign and axis say little."]}, "run_times": {"this_property": ["r²SCAN single point with electric field gradients, 2 runs (6 atoms, spin-polarised): 29 s (2,704 k-points) and 42 s (5,120 k-points) on 16 vCPUs (AMD EPYC)."]}}